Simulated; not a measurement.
{"formula": "Co(AsF3)2(AsF6)2", "space_group": "P2_1/c", "property": "infrared spectrum", "method": {"name": "r²SCAN+U+rVV10 (U = 2.3 eV on Co), from the harmonic vibrations at Γ and the Born charges, with those charges from Berry phases, and with the electronic permittivity in HSE06", "program": "dft", "known_error": "In our tests of r²SCAN on 200 measured infrared and Raman lines of 41 crystals, half of the frequencies were within 1.6% and nine in ten within 7%, soft ones worst, but no intensity was compared with a measurement; none of those tests was on a magnet."}, "notes": ["In our tests HSE06's electronic permittivity was 5% below the measured one in MnO, and 7 to 25% below PBEsol+U's in four oxides.", "By symmetry, the optical modes are 30Ag + 30Bg, seen in Raman spectra alone; and 38Au + 37Bu, seen in infrared spectra alone.", "Only a few kinds of bond are examined in naming a mode's motion, so it may also stretch others.", "The lines are at their harmonic, transverse frequencies. Stability away from Γ wasn't calculated. Intensities are areas, averaged over directions and for a mole of the formula as it's written. A relative one has the largest as 100, and is null where symmetry forbids the line. Brackets give the direction of the field that is absorbed. Only the main shares of the kinetic energy are given.", "The remaining notes are on the crystal's structure and ground state.", "In our tests on five chlorides and bromides, the gap in r²SCAN with a U was up to 1.5 eV too narrow. We have tested no fluoride, whose gap may be several eV too narrow.", "r²SCAN+U+rVV10 can choose the wrong magnetic order, or give one to a crystal that really has none."], "caution": "Some of these results are doubtful; see the notes after them.", "structure": {"cell": {"a": 7.111, "b": 12.17, "c": 9.783, "beta": 133.21}, "sites": [["Co", "2a", 0, 0, 0], ["As", "2b", 0.5, 0, 0], ["As", "2d", 0.5, 0, 0.5], ["As", "4e", 0.0831, 0.2083, 0.5542], ["F", "4e", 0.0239, 0.1581, 0.9465], ["F", "4e", 0.0552, 0.7499, 0.3641], ["F", "4e", 0.2039, 0.0392, 0.2714], ["F", "4e", 0.2143, 0.0447, 0.7843], ["F", "4e", 0.3283, 0.5437, 0.5632], ["F", "4e", 0.3283, 0.5432, 0.0553], ["F", "4e", 0.3889, 0.2464, 0.7536], ["F", "4e", 0.4549, 0.6265, 0.4059], ["F", "4e", 0.4805, 0.6288, 0.92]], "relaxed_in": "r²SCAN+U+rVV10 (U = 2.3 eV on Co)", "starting_structure": "a calculated one from the Materials Project"}, "values": {"infrared_active_lines": 75, "strongest_line_cm-1": 518, "its_intensity_km_per_mol": 554, "total_intensity_km_per_mol": 5068, "highest_polar_longitudinal_frequency_cm-1": 780, "lines": [{"frequency_cm-1": 34, "symmetry": "Au (∥ b)", "relative_intensity": 0, "raman_active": false, "kinetic_energy": "F 55%, As 33%", "motion": "shifts AsF₆ groups"}, {"frequency_cm-1": 40, "symmetry": "Au (∥ b)", "relative_intensity": 0, "raman_active": false, "kinetic_energy": "F 53%, As 34%", "motion": "shifts AsF₆ groups"}, {"frequency_cm-1": 48, "symmetry": "Ag", "relative_intensity": null, "raman_active": true, "kinetic_energy": "As 55%, F 45%", "motion": "shifts AsF₃ groups"}, {"frequency_cm-1": 51, "symmetry": "Au (∥ b)", "relative_intensity": 0, "raman_active": false, "kinetic_energy": "As 63%, F 36%", "motion": "shifts AsF₃ groups"}, {"frequency_cm-1": 52, "symmetry": "Ag", "relative_intensity": null, "raman_active": true, "kinetic_energy": "As 56%, F 44%", "motion": "shifts AsF₃ groups"}, {"frequency_cm-1": 53, "symmetry": "Bu (⊥ b)", "relative_intensity": 0, "raman_active": false, "kinetic_energy": "F 43%, As 40%, Co 18%"}, {"frequency_cm-1": 53, "symmetry": "Bg", "relative_intensity": null, "raman_active": true, "kinetic_energy": "As 58%, F 42%", "motion": "shifts AsF₃ groups"}, {"frequency_cm-1": 54, "symmetry": "Au (∥ b)", "relative_intensity": 0, "raman_active": false, "kinetic_energy": "As 57%, F 40%", "motion": "shifts AsF₃ groups"}, {"frequency_cm-1": 57, "symmetry": "Bg", "relative_intensity": null, "raman_active": true, "kinetic_energy": "As 51%, F 49%", "motion": "shifts AsF₃ groups"}, {"frequency_cm-1": 60, "symmetry": "Bu (⊥ b)", "relative_intensity": 0, "raman_active": false, "kinetic_energy": "F 57%, As 43%", "motion": "shifts AsF₆ groups"}, {"frequency_cm-1": 63, "symmetry": "Ag", "relative_intensity": null, "raman_active": true, "kinetic_energy": "F 90%", "motion": "turns AsF₆ groups"}, {"frequency_cm-1": 63, "symmetry": "Bg", "relative_intensity": null, "raman_active": true, "kinetic_energy": "F 87%", "motion": "turns AsF₆ groups"}, {"frequency_cm-1": 68, "symmetry": "Bu (⊥ b)", "relative_intensity": 0, "raman_active": false, "kinetic_energy": "As 46%, F 44%"}, {"frequency_cm-1": 69, "symmetry": "Bu (⊥ b)", "relative_intensity": 3, "raman_active": false, "kinetic_energy": "F 49%, As 49%", "motion": "shifts AsF₆ groups"}, {"frequency_cm-1": 73, "symmetry": "Au (∥ b)", "relative_intensity": 0, "raman_active": false, "kinetic_energy": "F 48%, As 41%", "motion": "shifts AsF₆ groups"}, {"frequency_cm-1": 75, "symmetry": "Ag", "relative_intensity": null, "raman_active": true, "kinetic_energy": "F 87%", "motion": "turns AsF₆ groups"}, {"frequency_cm-1": 76, "symmetry": "Bu (⊥ b)", "relative_intensity": 0, "raman_active": false, "kinetic_energy": "As 52%, F 38%"}, {"frequency_cm-1": 78, "symmetry": "Bg", "relative_intensity": null, "raman_active": true, "kinetic_energy": "F 86%", "motion": "turns AsF₆ groups"}, {"frequency_cm-1": 79, "symmetry": "Au (∥ b)", "relative_intensity": 2, "raman_active": false, "kinetic_energy": "As 45%, F 43%", "motion": "shifts AsF₆ groups"}, {"frequency_cm-1": 81, "symmetry": "Bu (⊥ b)", "relative_intensity": 1, "raman_active": false, "kinetic_energy": "F 49%, As 42%", "motion": "shifts AsF₆ groups"}, {"frequency_cm-1": 87, "symmetry": "Bu (⊥ b)", "relative_intensity": 2, "raman_active": false, "kinetic_energy": "F 49%, As 38%", "motion": "shifts AsF₆ groups"}, {"frequency_cm-1": 88, "symmetry": "Au (∥ b)", "relative_intensity": 0, "raman_active": false, "kinetic_energy": "F 57%, As 38%", "motion": "shifts AsF₆ groups"}, {"frequency_cm-1": 90, "symmetry": "Ag", "relative_intensity": null, "raman_active": true, "kinetic_energy": "F 98%"}, {"frequency_cm-1": 90, "symmetry": "Bg", "relative_intensity": null, "raman_active": true, "kinetic_energy": "F 95%", "motion": "turns AsF₆ groups"}, {"frequency_cm-1": 93, "symmetry": "Au (∥ b)", "relative_intensity": 6, "raman_active": false, "kinetic_energy": "F 51%, As 37%"}, {"frequency_cm-1": 93, "symmetry": "Ag", "relative_intensity": null, "raman_active": true, "kinetic_energy": "F 97%", "motion": "turns AsF₆ groups"}, {"frequency_cm-1": 94, "symmetry": "Bg", "relative_intensity": null, "raman_active": true, "kinetic_energy": "F 97%", "motion": "turns AsF₆ groups"}, {"frequency_cm-1": 96, "symmetry": "Bg", "relative_intensity": null, "raman_active": true, "kinetic_energy": "F 94%"}, {"frequency_cm-1": 97, "symmetry": "Ag", "relative_intensity": null, "raman_active": true, "kinetic_energy": "F 86%"}, {"frequency_cm-1": 98, "symmetry": "Au (∥ b)", "relative_intensity": 0, "raman_active": false, "kinetic_energy": "F 86%", "motion": "turns AsF₃ groups"}, {"frequency_cm-1": 99, "symmetry": "Bu (⊥ b)", "relative_intensity": 0, "raman_active": false, "kinetic_energy": "F 84%", "motion": "turns AsF₃ groups"}, {"frequency_cm-1": 107, "symmetry": "Ag", "relative_intensity": null, "raman_active": true, "kinetic_energy": "F 79%, As 21%"}, {"frequency_cm-1": 109, "symmetry": "Bg", "relative_intensity": null, "raman_active": true, "kinetic_energy": "F 74%, As 26%"}, {"frequency_cm-1": 116, "symmetry": "Ag", "relative_intensity": null, "raman_active": true, "kinetic_energy": "F 97%", "motion": "turns AsF₃ groups"}, {"frequency_cm-1": 117, "symmetry": "Bg", "relative_intensity": null, "raman_active": true, "kinetic_energy": "F 94%", "motion": "turns AsF₃ groups"}, {"frequency_cm-1": 117, "symmetry": "Bu (⊥ b)", "relative_intensity": 2, "raman_active": false, "kinetic_energy": "F 93%", "motion": "turns AsF₃ groups"}, {"frequency_cm-1": 120, "symmetry": "Au (∥ b)", "relative_intensity": 0, "raman_active": false, "kinetic_energy": "F 86%", "motion": "turns AsF₃ groups"}, {"frequency_cm-1": 120, "symmetry": "Bu (⊥ b)", "relative_intensity": 1, "raman_active": false, "kinetic_energy": "F 76%"}, {"frequency_cm-1": 132, "symmetry": "Au (∥ b)", "relative_intensity": 2, "raman_active": false, "kinetic_energy": "F 73%, Co 19%"}, {"frequency_cm-1": 145, "symmetry": "Ag", "relative_intensity": null, "raman_active": true, "kinetic_energy": "F 98%", "motion": "turns AsF₆ groups"}, {"frequency_cm-1": 147, "symmetry": "Bg", "relative_intensity": null, "raman_active": true, "kinetic_energy": "F 99%", "motion": "turns AsF₆ groups"}, {"frequency_cm-1": 165, "symmetry": "Bg", "relative_intensity": null, "raman_active": true, "kinetic_energy": "F 99%", "motion": "turns AsF₆ groups"}, {"frequency_cm-1": 169, "symmetry": "Ag", "relative_intensity": null, "raman_active": true, "kinetic_energy": "F 97%", "motion": "turns AsF₆ groups"}, {"frequency_cm-1": 189, "symmetry": "Bu (⊥ b)", "relative_intensity": 19, "raman_active": false, "kinetic_energy": "Co 50%, F 46%"}, {"frequency_cm-1": 189, "symmetry": "Au (∥ b)", "relative_intensity": 0, "raman_active": false, "kinetic_energy": "Co 48%, F 47%"}, {"frequency_cm-1": 197, "symmetry": "Au (∥ b)", "relative_intensity": 0, "raman_active": false, "kinetic_energy": "Co 48%, F 47%"}, {"frequency_cm-1": 198, "symmetry": "Bu (⊥ b)", "relative_intensity": 14, "raman_active": false, "kinetic_energy": "F 47%, Co 47%"}, {"frequency_cm-1": 212, "symmetry": "Ag", "relative_intensity": null, "raman_active": true, "kinetic_energy": "F 67%, As 33%", "motion": "turns AsF₃ groups"}, {"frequency_cm-1": 218, "symmetry": "Au (∥ b)", "relative_intensity": 0, "raman_active": false, "kinetic_energy": "F 99%", "motion": "bends AsF₆ groups"}, {"frequency_cm-1": 219, "symmetry": "Bu (⊥ b)", "relative_intensity": 0, "raman_active": false, "kinetic_energy": "F 99%", "motion": "bends AsF₆ groups"}, {"frequency_cm-1": 223, "symmetry": "Bg", "relative_intensity": null, "raman_active": true, "kinetic_energy": "F 74%, As 26%", "motion": "turns AsF₃ groups"}, {"frequency_cm-1": 225, "symmetry": "Au (∥ b)", "relative_intensity": 2, "raman_active": false, "kinetic_energy": "F 98%", "motion": "bends AsF₆ groups"}, {"frequency_cm-1": 227, "symmetry": "Bu (⊥ b)", "relative_intensity": 0, "raman_active": false, "kinetic_energy": "F 99%", "motion": "bends AsF₆ groups"}, {"frequency_cm-1": 241, "symmetry": "Bu (⊥ b)", "relative_intensity": 0, "raman_active": false, "kinetic_energy": "F 99%", "motion": "bends AsF₆ groups"}, {"frequency_cm-1": 241, "symmetry": "Au (∥ b)", "relative_intensity": 0, "raman_active": false, "kinetic_energy": "F 99%", "motion": "bends AsF₆ groups"}, {"frequency_cm-1": 244, "symmetry": "Bu (⊥ b)", "relative_intensity": 3, "raman_active": false, "kinetic_energy": "F 96%", "motion": "bends AsF₆ groups"}, {"frequency_cm-1": 247, "symmetry": "Au (∥ b)", "relative_intensity": 0, "raman_active": false, "kinetic_energy": "F 98%", "motion": "bends AsF₆ groups"}, {"frequency_cm-1": 259, "symmetry": "Bu (⊥ b)", "relative_intensity": 5, "raman_active": false, "kinetic_energy": "F 88%", "motion": "bends AsF₃ groups"}, {"frequency_cm-1": 260, "symmetry": "Au (∥ b)", "relative_intensity": 0, "raman_active": false, "kinetic_energy": "F 84%", "motion": "bends AsF₃ groups"}, {"frequency_cm-1": 262, "symmetry": "Ag", "relative_intensity": null, "raman_active": true, "kinetic_energy": "F 91%", "motion": "bends AsF₃ groups"}, {"frequency_cm-1": 266, "symmetry": "Bg", "relative_intensity": null, "raman_active": true, "kinetic_energy": "F 91%", "motion": "bends AsF₃ groups"}, {"frequency_cm-1": 269, "symmetry": "Bu (⊥ b)", "relative_intensity": 8, "raman_active": false, "kinetic_energy": "F 74%, As 16%", "motion": "bends AsF₃ groups"}, {"frequency_cm-1": 270, "symmetry": "Au (∥ b)", "relative_intensity": 5, "raman_active": false, "kinetic_energy": "F 79%, As 16%", "motion": "bends AsF₃ groups"}, {"frequency_cm-1": 282, "symmetry": "Bg", "relative_intensity": null, "raman_active": true, "kinetic_energy": "F 95%", "motion": "bends AsF₃ groups"}, {"frequency_cm-1": 287, "symmetry": "Ag", "relative_intensity": null, "raman_active": true, "kinetic_energy": "F 95%", "motion": "bends AsF₃ groups"}, {"frequency_cm-1": 296, "symmetry": "Au (∥ b)", "relative_intensity": 0, "raman_active": false, "kinetic_energy": "F 80%", "motion": "bends AsF₆ groups"}, {"frequency_cm-1": 299, "symmetry": "Bu (⊥ b)", "relative_intensity": 18, "raman_active": false, "kinetic_energy": "F 82%", "motion": "bends AsF₆ groups"}, {"frequency_cm-1": 299, "symmetry": "Au (∥ b)", "relative_intensity": 2, "raman_active": false, "kinetic_energy": "F 83%", "motion": "bends AsF₆ groups"}, {"frequency_cm-1": 301, "symmetry": "Bu (⊥ b)", "relative_intensity": 12, "raman_active": false, "kinetic_energy": "F 84%", "motion": "bends AsF₆ groups"}, {"frequency_cm-1": 311, "symmetry": "Au (∥ b)", "relative_intensity": 2, "raman_active": false, "kinetic_energy": "F 59%, Co 23%, As 19%"}, {"frequency_cm-1": 312, "symmetry": "Bu (⊥ b)", "relative_intensity": 4, "raman_active": false, "kinetic_energy": "F 56%, As 22%, Co 22%"}, {"frequency_cm-1": 326, "symmetry": "Ag", "relative_intensity": null, "raman_active": true, "kinetic_energy": "F 94%", "motion": "bends AsF₆ groups"}, {"frequency_cm-1": 329, "symmetry": "Bg", "relative_intensity": null, "raman_active": true, "kinetic_energy": "F 98%", "motion": "bends AsF₆ groups"}, {"frequency_cm-1": 339, "symmetry": "Ag", "relative_intensity": null, "raman_active": true, "kinetic_energy": "F 95%", "motion": "bends AsF₆ groups"}, {"frequency_cm-1": 340, "symmetry": "Bg", "relative_intensity": null, "raman_active": true, "kinetic_energy": "F 95%", "motion": "bends AsF₆ groups"}, {"frequency_cm-1": 347, "symmetry": "Ag", "relative_intensity": null, "raman_active": true, "kinetic_energy": "F 96%", "motion": "bends AsF₆ groups"}, {"frequency_cm-1": 348, "symmetry": "Bu (⊥ b)", "relative_intensity": 26, "raman_active": false, "kinetic_energy": "F 77%", "motion": "bends AsF₃ groups"}, {"frequency_cm-1": 348, "symmetry": "Au (∥ b)", "relative_intensity": 20, "raman_active": false, "kinetic_energy": "F 78%", "motion": "bends AsF₃ groups"}, {"frequency_cm-1": 350, "symmetry": "Bg", "relative_intensity": null, "raman_active": true, "kinetic_energy": "F 94%", "motion": "bends AsF₆ groups"}, {"frequency_cm-1": 366, "symmetry": "Au (∥ b)", "relative_intensity": 13, "raman_active": false, "kinetic_energy": "F 66%, As 31%", "motion": "bends AsF₆ groups"}, {"frequency_cm-1": 367, "symmetry": "Bu (⊥ b)", "relative_intensity": 18, "raman_active": false, "kinetic_energy": "F 69%, As 29%", "motion": "bends AsF₆ groups"}, {"frequency_cm-1": 368, "symmetry": "Ag", "relative_intensity": null, "raman_active": true, "kinetic_energy": "F 99%", "motion": "bends AsF₆ groups"}, {"frequency_cm-1": 370, "symmetry": "Bg", "relative_intensity": null, "raman_active": true, "kinetic_energy": "F 99%", "motion": "bends AsF₆ groups"}, {"frequency_cm-1": 371, "symmetry": "Bg", "relative_intensity": null, "raman_active": true, "kinetic_energy": "F 100%", "motion": "bends AsF₆ groups"}, {"frequency_cm-1": 371, "symmetry": "Ag", "relative_intensity": null, "raman_active": true, "kinetic_energy": "F 100%", "motion": "bends AsF₆ groups"}, {"frequency_cm-1": 372, "symmetry": "Au (∥ b)", "relative_intensity": 10, "raman_active": false, "kinetic_energy": "F 71%, As 29%", "motion": "bends AsF₆ groups"}, {"frequency_cm-1": 377, "symmetry": "Bu (⊥ b)", "relative_intensity": 33, "raman_active": false, "kinetic_energy": "F 65%, As 32%", "motion": "bends AsF₆ groups"}, {"frequency_cm-1": 378, "symmetry": "Ag", "relative_intensity": null, "raman_active": true, "kinetic_energy": "F 100%", "motion": "bends AsF₆ groups"}, {"frequency_cm-1": 378, "symmetry": "Bg", "relative_intensity": null, "raman_active": true, "kinetic_energy": "F 100%", "motion": "bends AsF₆ groups"}, {"frequency_cm-1": 382, "symmetry": "Ag", "relative_intensity": null, "raman_active": true, "kinetic_energy": "F 100%", "motion": "bends AsF₆ groups"}, {"frequency_cm-1": 382, "symmetry": "Bg", "relative_intensity": null, "raman_active": true, "kinetic_energy": "F 100%", "motion": "bends AsF₆ groups"}, {"frequency_cm-1": 382, "symmetry": "Au (∥ b)", "relative_intensity": 7, "raman_active": false, "kinetic_energy": "F 68%, As 31%", "motion": "bends AsF₆ groups"}, {"frequency_cm-1": 384, "symmetry": "Bu (⊥ b)", "relative_intensity": 10, "raman_active": false, "kinetic_energy": "F 73%, As 27%", "motion": "bends AsF₆ groups"}, {"frequency_cm-1": 385, "symmetry": "Au (∥ b)", "relative_intensity": 1, "raman_active": false, "kinetic_energy": "F 71%, As 28%", "motion": "bends AsF₆ groups"}, {"frequency_cm-1": 387, "symmetry": "Bu (⊥ b)", "relative_intensity": 3, "raman_active": false, "kinetic_energy": "F 68%, As 28%", "motion": "bends AsF₆ groups"}, {"frequency_cm-1": 430, "symmetry": "Au (∥ b)", "relative_intensity": 8, "raman_active": false, "kinetic_energy": "F 56%, As 31%", "motion": "bends AsF₆ groups"}, {"frequency_cm-1": 430, "symmetry": "Bu (⊥ b)", "relative_intensity": 7, "raman_active": false, "kinetic_energy": "F 56%, As 31%", "motion": "bends AsF₆ groups"}, {"frequency_cm-1": 435, "symmetry": "Au (∥ b)", "relative_intensity": 16, "raman_active": false, "kinetic_energy": "F 56%, As 30%", "motion": "bends AsF₆ groups"}, {"frequency_cm-1": 443, "symmetry": "Bu (⊥ b)", "relative_intensity": 10, "raman_active": false, "kinetic_energy": "F 61%, As 26%", "motion": "bends AsF₆ groups"}, {"frequency_cm-1": 491, "symmetry": "Ag", "relative_intensity": null, "raman_active": true, "kinetic_energy": "F 89%", "motion": "stretches As–F antisymmetrically"}, {"frequency_cm-1": 514, "symmetry": "Bu (⊥ b)", "relative_intensity": 35, "raman_active": false, "kinetic_energy": "F 84%", "motion": "stretches As–F antisymmetrically"}, {"frequency_cm-1": 518, "symmetry": "Au (∥ b)", "relative_intensity": 100, "raman_active": false, "kinetic_energy": "F 84%, As 16%", "motion": "stretches As–F antisymmetrically"}, {"frequency_cm-1": 518, "symmetry": "Ag", "relative_intensity": null, "raman_active": true, "kinetic_energy": "F 100%", "motion": "stretches As–F antisymmetrically"}, {"frequency_cm-1": 519, "symmetry": "Bg", "relative_intensity": null, "raman_active": true, "kinetic_energy": "F 100%", "motion": "stretches As–F antisymmetrically"}, {"frequency_cm-1": 532, "symmetry": "Bg", "relative_intensity": null, "raman_active": true, "kinetic_energy": "F 87%", "motion": "stretches As–F antisymmetrically"}, {"frequency_cm-1": 583, "symmetry": "Bg", "relative_intensity": null, "raman_active": true, "kinetic_energy": "F 99%", "motion": "stretches As–F antisymmetrically"}, {"frequency_cm-1": 584, "symmetry": "Au (∥ b)", "relative_intensity": 3, "raman_active": false, "kinetic_energy": "F 82%, As 18%", "motion": "stretches As–F antisymmetrically"}, {"frequency_cm-1": 584, "symmetry": "Bu (⊥ b)", "relative_intensity": 84, "raman_active": false, "kinetic_energy": "F 81%, As 19%", "motion": "stretches As–F antisymmetrically"}, {"frequency_cm-1": 587, "symmetry": "Ag", "relative_intensity": null, "raman_active": true, "kinetic_energy": "F 98%", "motion": "stretches As–F antisymmetrically"}, {"frequency_cm-1": 593, "symmetry": "Au (∥ b)", "relative_intensity": 1, "raman_active": false, "kinetic_energy": "F 80%, As 20%", "motion": "stretches As–F antisymmetrically"}, {"frequency_cm-1": 594, "symmetry": "Bu (⊥ b)", "relative_intensity": 86, "raman_active": false, "kinetic_energy": "F 80%, As 20%", "motion": "stretches As–F antisymmetrically"}, {"frequency_cm-1": 597, "symmetry": "Ag", "relative_intensity": null, "raman_active": true, "kinetic_energy": "F 98%", "motion": "stretches As–F antisymmetrically"}, {"frequency_cm-1": 601, "symmetry": "Bg", "relative_intensity": null, "raman_active": true, "kinetic_energy": "F 100%", "motion": "stretches As–F antisymmetrically"}, {"frequency_cm-1": 602, "symmetry": "Ag", "relative_intensity": null, "raman_active": true, "kinetic_energy": "F 99%", "motion": "stretches As–F antisymmetrically"}, {"frequency_cm-1": 607, "symmetry": "Bg", "relative_intensity": null, "raman_active": true, "kinetic_energy": "F 94%", "motion": "stretches As–F antisymmetrically"}, {"frequency_cm-1": 672, "symmetry": "Bu (⊥ b)", "relative_intensity": 82, "raman_active": false, "kinetic_energy": "F 79%, As 21%", "motion": "stretches As–F antisymmetrically"}, {"frequency_cm-1": 672, "symmetry": "Ag", "relative_intensity": null, "raman_active": true, "kinetic_energy": "F 79%, As 21%", "motion": "stretches As–F antisymmetrically"}, {"frequency_cm-1": 682, "symmetry": "Ag", "relative_intensity": null, "raman_active": true, "kinetic_energy": "F 100%", "motion": "stretches As–F symmetrically"}, {"frequency_cm-1": 683, "symmetry": "Bg", "relative_intensity": null, "raman_active": true, "kinetic_energy": "F 97%", "motion": "stretches As–F"}, {"frequency_cm-1": 684, "symmetry": "Bg", "relative_intensity": null, "raman_active": true, "kinetic_energy": "F 100%", "motion": "stretches As–F symmetrically"}, {"frequency_cm-1": 684, "symmetry": "Au (∥ b)", "relative_intensity": 0, "raman_active": false, "kinetic_energy": "F 78%, As 22%", "motion": "stretches As–F antisymmetrically"}, {"frequency_cm-1": 685, "symmetry": "Ag", "relative_intensity": null, "raman_active": true, "kinetic_energy": "F 100%", "motion": "stretches As–F symmetrically"}, {"frequency_cm-1": 688, "symmetry": "Bg", "relative_intensity": null, "raman_active": true, "kinetic_energy": "F 81%, As 19%", "motion": "stretches As–F antisymmetrically"}, {"frequency_cm-1": 690, "symmetry": "Bu (⊥ b)", "relative_intensity": 41, "raman_active": false, "kinetic_energy": "F 70%, As 30%", "motion": "stretches As–F antisymmetrically"}, {"frequency_cm-1": 690, "symmetry": "Au (∥ b)", "relative_intensity": 4, "raman_active": false, "kinetic_energy": "F 70%, As 30%", "motion": "stretches As–F antisymmetrically"}, {"frequency_cm-1": 718, "symmetry": "Bu (⊥ b)", "relative_intensity": 42, "raman_active": false, "kinetic_energy": "F 81%, As 19%", "motion": "stretches As–F"}, {"frequency_cm-1": 720, "symmetry": "Ag", "relative_intensity": null, "raman_active": true, "kinetic_energy": "F 81%, As 19%", "motion": "stretches As–F"}, {"frequency_cm-1": 721, "symmetry": "Bu (⊥ b)", "relative_intensity": 35, "raman_active": false, "kinetic_energy": "F 70%, As 30%", "motion": "stretches As–F antisymmetrically"}, {"frequency_cm-1": 721, "symmetry": "Au (∥ b)", "relative_intensity": 34, "raman_active": false, "kinetic_energy": "F 74%, As 26%", "motion": "stretches As–F"}, {"frequency_cm-1": 727, "symmetry": "Au (∥ b)", "relative_intensity": 11, "raman_active": false, "kinetic_energy": "F 75%, As 25%", "motion": "stretches As–F"}, {"frequency_cm-1": 732, "symmetry": "Bg", "relative_intensity": null, "raman_active": true, "kinetic_energy": "F 80%, As 20%", "motion": "stretches As–F"}, {"frequency_cm-1": 742, "symmetry": "Au (∥ b)", "relative_intensity": 32, "raman_active": false, "kinetic_energy": "F 70%, As 30%", "motion": "stretches As–F antisymmetrically"}, {"frequency_cm-1": 742, "symmetry": "Bu (⊥ b)", "relative_intensity": 3, "raman_active": false, "kinetic_energy": "F 69%, As 31%", "motion": "stretches As–F antisymmetrically"}, {"frequency_cm-1": 758, "symmetry": "Au (∥ b)", "relative_intensity": 14, "raman_active": false, "kinetic_energy": "F 69%, As 31%", "motion": "stretches As–F antisymmetrically"}, {"frequency_cm-1": 775, "symmetry": "Bu (⊥ b)", "relative_intensity": 7, "raman_active": false, "kinetic_energy": "F 67%, As 33%", "motion": "stretches As–F antisymmetrically"}]}, "ground_state": {"method": "r²SCAN+U+rVV10", "program": "dft", "energy_above_hull_meV_per_atom": 0, "magnetic_order": "ferromagnetic", "kind_of_order_is_decided_in_this_method": false}, "notes_on_the_results": {"notes": ["The second strongest line, at 594 cm⁻¹, is 86% as strong as the strongest, so a small error could make them change places.", "The Born charges, as means over directions and each element's atoms, are 2.33 for Co, 3.40 for As and −0.88 for F. A line's dipole needn't follow from the mean Born charges, since their principal values run from 2.31 to 4.64 for As and from −2.23 to −0.38 for F.", "The remaining notes are on the crystal's structure and ground state.", "The magnetic order is undecided, since the lowest states are too close to rank with confidence. The spins lie 7.1 Å or more apart and hardly couple, so they would be paramagnetic at all but the lowest temperatures."]}, "run_times": {"this_property": ["r²SCAN+U+rVV10 finite-difference Γ-point phonons with their ground state (46 atoms, 16 k-points, spin-polarised): 30 min on 16 vCPUs (AMD EPYC).", "r²SCAN+U+rVV10 single point with Berry-phase polarisation, 70 runs (46 atoms, 32 k-points, spin-polarised): 62 to 99 s each on 16 vCPUs, summing to 88 min.", "HSE06 single point (46 atoms, 4 k-points, spin-polarised): 8.8 min on 16 vCPUs (AMD EPYC).", "HSE06 DFPT permittivity and Born charges with their ground state (46 atoms, 4 k-points, further k-points of its own for the field's response, spin-polarised): 8.7 min on 32 vCPUs (AMD EPYC).", "Together these used 38 vCPU-hours."]}}